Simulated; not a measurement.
{"formula": "CrTe2", "space_group": "P-3m1", "property": "relaxed structure and ground state", "method": {"name": "SCAN", "program": "VASP 6.6.1", "in_general": "The crystal is relaxed with density functional theory in VASP, a plane-wave PAW code, using SCAN, a meta-GGA functional, with spin. DFT starts from a learned potential's guess (PET-MAD or PET-OMat) where that lies near the starting structure, and from the starting structure too where the guess goes far. A few collinear magnetic orders are tried wherever a moment survives, and the relaxation keeps the starting symmetry unless such an order lowers it. All this is at 0 K, for perfectly ordered crystals, without zero-point energy, spin–orbit coupling, a Hubbard U or long-range dispersion forces. VASP gives the energies, forces and stresses, and our own optimiser moves the atoms and the cell, with the stress corrected for the finite cutoff.", "caveats": ["The ground state's runs didn't search the filling of the open d or f shell, so a state of lower energy, perhaps with a gap, may have been missed."]}, "caution": "Some of these results are doubtful; see the notes after them.", "values": {"volume_Å3_per_atom": 26.3, "density_g_per_cm3": 6.47, "formation_energy_eV_per_atom": -0.319, "band_gap_eV": 0.0, "magnetic_order": "ferromagnetic", "net_spin_moment_μB_per_formula_unit": 2.49, "largest_atomic_spin_moment_μB": 2.97}, "structure": {"cell": {"a": 3.828, "c": 6.217}, "sites": [["Cr", "1a", 0, 0, 0], ["Te", "2d", "1/3", "2/3", 0.2479]], "relaxed_in": "SCAN", "starting_structure": "a calculated one from the Materials Project", "before_relaxation": {"space_group": "P-3m1", "cell": {"a": 3.863, "c": 6.2}, "sites": [["Cr", "1a", 0, 0, 0], ["Te", "2d", "1/3", "2/3", 0.2479]]}}, "notes_on_the_results": {"notes": ["Relaxed CrTe₂: space group P-3m1, 3 atoms in the primitive cell, 26.30 Å³ per atom, 6.47 g/cm³", "Neighbours: Cr has 6 Te at 2.69 Å [CrTe₆ octahedron]. Te has 3 Cr at 2.69 Å. The shortest Cr–Cr distance is 3.83 Å.", "The strongest bonds, judged by their lengths, form layers, and the shortest contact between those is Te–Te at 3.84 Å.", "Formation energy: −0.319 eV per atom, from antiferromagnetic bcc Cr (space group Im-3m) and trigonal Te (space group P3_121).", "Magnetism: undecided, since the lowest states are too close to rank with confidence. One has opposed spins and no net moment, and the results here are for another, which is ferromagnetic, with a net moment of 2.49 μB per formula unit (μ₀M = 0.367 T). The moments within atomic spheres, whose radii are about 0.4 of each atom's shortest bond and so grow with it, are Cr 2.97, Te −0.23 μB.", "This is the lowest state found from eight collinear starts. On the structure relaxed from parallel spins, rougher runs with fewer k-points give the states these energies in meV per Cr, by the share of Cr–Cr pairs that are opposed: parallel, 0; none at 3.83 Å, all at 6.24 Å and none at 6.63 Å, +4.7; 1/3 at 3.83 Å, none at 6.24 Å and 2/3 at 6.63 Å, +65; 2/3 at 3.83 Å, none at 6.24 Å and 2/3 at 6.63 Å, +93. With each relaxed and with the full k-points, the best other state lies 2.6 meV per Cr higher. The list leaves out further states, from +96 up.", "Band gap (SCAN): none, so it is a metal. The density of states at the Fermi level, averaged over about 0.1 eV, is 0.41 per eV per atom. Its spin polarisation is 29%, in favour of the majority spin."]}, "run_times": {"this_calculation": ["VASP, SCAN single point, 7 runs (light settings): from 95 s (3 atoms, 75 k-points, spin-polarised) to 6.4 min (6 atoms, 160 k-points, spin-polarised) on 4 vCPUs (AMD EPYC), summing to 23 min.", "VASP, SCAN single point, 4 runs (spin-polarised, light settings): from 4.3 min (6 atoms, 256 k-points) to 6.5 min (12 atoms, 80 k-points) on 16 vCPUs (AMD EPYC), summing to 23 min.", "The learned potential PET-OMat, finite-difference Hessian to precondition DFT's relaxation, 5 runs: from 9 s (3 atoms) to 14 s (6 atoms) on 4 vCPUs (AMD EPYC), summing to 60 s.", "VASP, SCAN relaxation, 5 runs (spin-polarised): from 5.4 min (3 atoms, 288 k-points, 4 steps) to 31 min (6 atoms, 882 k-points, 5 steps) on 16 vCPUs (AMD EPYC), summing to 78 min.", "VASP, SCAN single point with band energies (3 atoms, 1,764 k-points, bands at 190 k-points, spin-polarised): 7.2 min on 16 vCPUs (AMD EPYC).", "Together these used 30 vCPU-hours."]}}